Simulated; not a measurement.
{"formula": "SrNi3Ge2", "space_group": "P6_3/mmc", "property": "plasma frequency and Fermi velocity", "method": {"name": "r²SCAN", "program": "The DFT code and BoltzTraP2 26.3.1", "known_error": "In our tests on 28 metals, its plasma frequencies missed the measured ones by 13% in the median and were mostly too high, most of all in the magnets Fe and FeSn, at 1.7 and 2.6 times the measured."}, "notes": ["BoltzTraP2 interpolated the bands from 224 irreducible k-points. The sums over the Fermi surface are at 300 K, without spin–orbit coupling. The plasma frequency is Drude's, unscreened. All electrons are taken to have one mean free path λ, which isn't calculated. Correlations that make electrons heavier are left out."], "structure": {"cell": {"a": 4.017, "c": 14.233}, "sites": [["Sr", "2b", 0, 0, 0.25], ["Ni", "2a", 0, 0, 0], ["Ni", "4f", "1/3", "2/3", 0.0709], ["Ge", "4f", "1/3", "2/3", 0.595]], "relaxed_in": "r²SCAN", "starting_structure": "a calculated one from the Materials Project"}, "values": {"plasma_frequency_eV": 4.75, "rms_fermi_velocity_1e5_m_per_s": 5.75, "resistivity_times_mean_free_path_1e-16_ohm_m2": 13.6, "lowest_plasma_frequency_eV": 1.09, "highest_plasma_frequency_eV": 5.77, "resistivity_times_mean_free_path_along_best_axis_1e-16_ohm_m2": 9.39, "resistivity_times_mean_free_path_along_worst_axis_1e-16_ohm_m2": 147}, "ground_state": {"method": "r²SCAN", "program": "dft", "energy_above_hull_meV_per_atom": 4, "magnetic_order": "none"}, "notes_on_the_results": {"notes": ["The plasma frequency is 5.77 eV in the ab plane and 1.09 along c, with a root mean square of 4.75.", "The resistivity times λ is 9.39 × 10⁻¹⁶ Ω m² in the ab plane and 147 along c, with a harmonic mean of 13.6."]}, "run_times": {"this_property": ["r²SCAN single point with band energies (12 atoms, 300 k-points, bands at 57 k-points): 24 s on 4 vCPUs (AMD EPYC).", "r²SCAN single point with band energies, 4 runs (12 atoms, 300 k-points): from 11 s (bands at 90 k-points) to 27 s (bands at 320 k-points) on 16 vCPUs, summing to 77 s.", "BoltzTraP2, band interpolation and Boltzmann transport, 3 runs (12 atoms, 9 bands): from 6 s (90 irreducible k-points) to 7 s (57 irreducible k-points) on 4 vCPUs (AMD EPYC), summing to 19 s.", "Together these used 23 vCPU-minutes."]}}